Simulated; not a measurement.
{"formula": "La2Pd3InGa4", "space_group": "P-4m2", "property": "optical response and colour of a metal", "method": {"name": "r²SCAN", "program": "dft", "known_error": "In our tests on 21 metals, its reflectance near 633 nm missed the measured one by 4 percentage points in the median, but by 19 to 28 in copper, TiN and AuAl₂, and in an earlier test by 38 in VN."}, "notes": ["The spectrum is that of independent particles, without local fields or spin–orbit coupling. The free electrons' damping isn't calculated, but taken as 0.1 eV. The transitions between bands are smeared by 0.1 eV, and their lifetimes, which would smooth peaks and dips, are left out.", "A reflectance is a flat surface's at normal incidence, and the colour is that of its mirror reflection in daylight. They and ε are means over polarisations. The film is free-standing and has that mean ε, and the sunlight is AM1.5G. The sphere is far smaller than the wavelength, and a value for a range is a mean over photon energy.", "r²SCAN misplaces the f levels of La, so the transitions from or to them are unreliable.", "The lowest plasmon is taken as the first energy at which ε₁ rises through zero with an ε₂ under 2, or under 5 if that zero is sharp. The strongest peak of energy loss can lie far higher. Over 8 eV ε₁ often grazes zero, so the plasmon can be many eV wide, and another zero could have counted. Its energy hasn't been tested against measurement."], "values": {"unscreened_plasma_energy_of_free_electrons_eV": 4.13, "least_unscreened_plasma_energy_over_polarisations_eV": 2.66, "polarisation_of_plasmon_and_onset": "across c", "lowest_plasmon_eV": 12.77, "interband_onset_eV": null, "reflectance_percent": {"450 nm": 47, "550 nm": 54, "633 nm": 56, "650 nm": 57}, "permittivity_at_633_nm": {"ε1": -4.6, "ε2": 16}, "interband_ε2": {"0.5 eV": 82, "0.75 eV": 43, "1 eV": 30, "1.25 eV": 25, "1.5 eV": 20, "2 eV": 16, "3 eV": 8.8, "5 eV": 7.1}, "plasmonic_quality_−ε1/ε2_at_633_nm": 0.29, "colour_CIELAB": {"L*": 79, "a*": -1, "b*": 7, "C*": 7}, "sunlight_absorbed_by_an_opaque_piece_percent": 39, "daylight_through_a_10_nm_film_percent": 31, "width_of_hyperbolic_range_eV": 0.0, "absorption_of_a_small_sphere_in_water_um2_per_um3": {"400 to 700 nm": 23, "700 to 1350 nm": 5.9}, "mean_interband_ε2_from_800_to_2500_nm": 35}, "structure": {"cell": {"a": 4.366, "c": 10.714}, "sites": [["La", "2g", 0, 0.5, 0.261], ["Pd", "1a", 0, 0, 0], ["Pd", "2g", 0, 0.5, 0.6213], ["In", "1b", 0.5, 0.5, 0], ["Ga", "1c", 0.5, 0.5, 0.5], ["Ga", "1d", 0, 0, 0.5], ["Ga", "2g", 0, 0.5, 0.8528]], "relaxed_in": "r²SCAN", "starting_structure": "a calculated one from the Alexandria database"}, "ground_state": {"method": "r²SCAN", "program": "dft", "energy_above_hull_meV_per_atom": 25, "magnetic_order": "none"}, "notes_on_the_results": {"notes": ["The free electrons' plasma energy is 4.13 eV (4.7 across c and 2.7 along c). The plasmon is given for light polarised across c, where the crystal conducts best. That polarisation's ε₁ first rises through zero at 3.21 eV, but with an ε₂ of 8.1 that is too damped to count as a plasmon. The lowest zero that is sharp, or has little loss, is the plasmon at 12.77 eV.", "For light polarised across c, the ε₂ of the transitions between bands is already over 1 at 0.3 eV, the lowest energy that is looked at, so no onset is given. A clear window, in which it stays under 1 just above the plasmon, is looked for only where the plasmon lies under 5 eV.", "At 633 nm, depending on the polarisation, it reflects 57% across c and 54% along c, a contrast of 3 points.", "The absorption of a small sphere of it in water has no strong, clear peak between 0.5 and 5 eV, but rises to 69 μm² per μm³ by 5 eV. The sphere's plasmon needs ε₁ near −3.5 and a small ε₂.", "From 2.74 eV to 3.18 eV, ε₁ is negative for one polarisation and positive for another, and that is the widest of several such stretches. But to count as hyperbolic it has to be larger in size than ε₂ in both, and no such range is 0.05 eV wide. Within that stretch it comes nearest at 3.00 eV, where ε is −1.3 + 7.9i across c and 1.7 + 11i along c."]}, "run_times": {"this_property": ["r²SCAN single point with independent-particle optics (10 atoms, 294 k-points, 147-point k-mesh for the optics, 172 bands, k·p interpolation between the k-points): 2.2 min on 4 vCPUs (AMD EPYC)."]}}